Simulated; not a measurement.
{"molecule": "Ni(OAc)2", "what": "The cross section and rate for the ionisation of bis(acetato)nickel by electrons, with its polarisability, in the gas", "formula": "C4H6NiO4", "ligands": {"OAc": "acetato"}, "about": "Each species is calculated as one molecule in vacuum, in its lowest form found. Molecules are chosen to fill series, and some have never been made.", "series": ["The ions of M(OAc)2, in the gas", "The ions of NiX2, in the gas"], "method": {"structure": "The lowest form found of the neutral, a triplet, from starts that the learned potential OrbMol-v2 proposed. It was relaxed in ωB97X-D3(BJ), in PySCF.", "cross_section": "The binary-encounter-Bethe (BEB) model of Kim and Rudd (Phys. Rev. A 50, 3954), a formula with no fitted constant, on the binding and kinetic energies of Hartree–Fock orbitals from PySCF 2.15.1. Those are in def2-TZVP. The level with the largest share (50%) of the orbital that ωB97X-D3(BJ)'s ion lacks is moved to ωB97M-V's vertical ionisation energy, as is any that lies above that, and the others keep Hartree–Fock's energies, which are often too deep. The rates depend strongly on those levels, so they're rougher than the peak. It's the total over all the ions that a collision gives, but leaves out excitation followed by autoionisation. Orbitals of like energies are listed together. Atoms beyond Ne have that basis uncontracted, and SBKJC core potentials, after Huo and Kim (Chem. Phys. Lett. 319, 576). Ionisation from those cores is left out.", "on_G₀W₀'s_levels": "The same sum, on ωB97X-D3(BJ)'s orbitals in that basis, with their binding energies from PySCF's G₀W₀ (density-fitted, by analytic continuation), and with no level moved. Each estimates a band of the photoelectron spectrum, without spin–orbit coupling, though beyond about 20 eV a real band often breaks up into satellites. Levels that DFT puts deeper than 40 eV only keep DFT's energies, and are marked so. A level's make-up is Löwdin's, in the free atoms' orbitals. Each spin has levels of its own, which only roughly stand for the ion's multiplets.", "dipole_and_polarisability": "ωB97M-V without its VV10 term, in PySCF, with all electrons in x2c-TZVPPall and diffuse functions. The polarisability is the electronic part alone, from the dipole in small static fields."}, "checks_against_measurements": ["On 1 measured peak cross section of a transition metal's compound, BEB on Hartree–Fock's levels is off by 0.30 Å² (2.0%), but that is too few to judge. BEB on G₀W₀'s levels is off by 9.7%.", "The rates, and the cross sections away from the peak, aren't checked.", "On 23 measured first photoelectron bands of transition metals' compounds (mostly closed shells), G₀W₀ is off by a mean of 0.25 eV (2.6%) and at most 0.7 eV, which passes the limit of 5% that was set beforehand. Their deeper levels aren't checked.", "On 16 measured polarisabilities (of hydrides, halides, three metallocenes and OsO4), ωB97M-V is off by a mean of 0.31 Å³ (3.6%), which passes the limit of 6% that was set beforehand, as do its trends. It had no case like this one, so this counts as unchecked."], "doubts": ["Some of these results are doubtful; see the notes after them."], "vertical_ionisation_energy_eV": {"ωB97M-V": 10.15, "PBE0-D3(BJ)": 9.82, "r²SCAN-D4": 9.31, "B2GP-PLYP-D3(BJ)": 10.62}, "Hartree–Fock_orbitals_[binding_eV,kinetic_eV,electrons]": [[12.4, 81.4, 1], [12.5, 66.6, 5], [12.9, 68.1, 2], [13.1, 60.4, 2], [13.8, 54.9, 2], [14.9, 40.9, 2], [14.9, 46.6, 2], [15.5, 34.9, 4], [16.6, 154.3, 2], [17.1, 161.1, 1, "moved to the ionisation energy"], [17.2, 58.9, 2], [17.7, 82.9, 1], [17.7, 103.2, 2], [18.0, 65.0, 1], [18.2, 70.9, 2], [18.3, 53.4, 2], [18.5, 75.8, 1], [19.3, 106.0, 1], [19.3, 207.4, 1], [19.5, 238.7, 1], [20.3, 176.4, 1], [20.8, 63.8, 3], [20.9, 92.8, 1], [21.6, 210.6, 2], [27.7, 38.9, 4], [35.9, 77.3, 4], [39.3, 66.9, 4], [86.4, 125.5, 3], [93.6, 127.5, 3], [133.0, 66.1, 1], [139.0, 66.8, 1], [307.9, 436.0, 8], [559.3, 794.4, 8]], "BEB_cross_section_Å²": {"12 eV": 0.0354, "15 eV": 0.706, "20 eV": 3.24, "30 eV": 8.11, "50 eV": 13.1, "70 eV": 15.0, "100 eV": 15.6, "200 eV": 13.7, "500 eV": 8.86, "1000 eV": 5.6}, "its_peak": {"eV": 100, "Å²": 15.6}, "BEB_rate_coefficient_for_Maxwellian_electrons_m³_per_s": {"kT = 2 eV": {"value": 1.1e-16, "with_the_methods'_highest_and_lowest_ionisation_energies": [1e-16, 1.2e-16]}, "kT = 3 eV": {"value": 1.3e-15, "with_the_methods'_highest_and_lowest_ionisation_energies": [1.3e-15, 1.4e-15]}, "kT = 5 eV": {"value": 1.2e-14, "with_the_methods'_highest_and_lowest_ionisation_energies": [1.2e-14, 1.2e-14]}, "kT = 10 eV": {"value": 7.8e-14, "with_the_methods'_highest_and_lowest_ionisation_energies": [7.8e-14, 7.9e-14]}}, "on_G₀W₀'s_levels": {"G₀W₀_levels_[binding_eV,kinetic_eV,electrons,make-up]": [[10.4, 106.5, 1, "82% O 2p"], [10.8, 107.9, 1, "79% O 2p, 20% Ni 3d"], [10.9, 94.2, 2, "82% O 2p"], [11.3, 68.6, 2, "97% O 2p"], [11.3, 79.7, 2, "89% O 2p"], [11.6, 73.5, 2, "70% O 2p"], [11.6, 156.6, 1, "52% Ni 3d, 31% O 2p"], [12.0, 184.3, 1, "68% Ni 3d, 23% O 2p"], [12.3, 189.8, 1, "75% Ni 3d, 22% O 2p"], [12.5, 84.5, 1, "50% O 2p"], [12.7, 114.1, 1, "33% Ni 3d, 32% O 2p"], [13.1, 144.6, 1, "45% Ni 3d, 27% O 2p"], [13.3, 123.3, 1, "35% Ni 3d, 26% O 2p"], [13.5, 190.6, 1, "71% Ni 3d"], [14.0, 138.5, 2, "47% Ni 3d, 20% O 2p"], [14.1, 51.9, 2, "41% C 2p, 25% H 1s"], [14.3, 90.3, 1, "34% C 2p, 26% Ni 3d"], [14.5, 50.0, 1, "41% C 2p, 26% H 1s"], [14.6, 37.3, 2, "47% C 2p, 30% H 1s"], [14.6, 121.0, 1, "39% Ni 3d, 31% C 2p"], [14.6, 155.6, 1, "55% Ni 3d, 24% C 2p"], [16.2, 41.4, 4, "47% C 2p, 38% O 2p"], [16.4, 50.4, 2, "47% O 2p, 33% C 2p"], [16.5, 55.9, 2, "54% O 2p, 22% C 2p"], [16.5, 64.9, 1, "48% O 2p, 25% C 2p"], [16.7, 73.7, 1, "46% O 2p, 23% C 2p"], [16.8, 96.1, 2, "46% O 2p, 26% Ni 3d"], [18.6, 57.9, 4, "35% O 2p"], [24.4, 39.6, 4, "48% C 2s, 24% H 1s"], [30.2, 78.7, 4, "68% O 2s, 28% C 2p"], [33.5, 67.3, 4, "54% O 2s, 26% C 2s"], [74.8, 125.2, 3, "100% Ni 3p", "DFT's"], [77.7, 126.5, 3, "100% Ni 3p", "DFT's"], [115.8, 65.9, 1, "99% Ni 3s", "DFT's"], [118.6, 66.3, 1, "99% Ni 3s", "DFT's"], [281.7, 435.5, 8, "99% C 1s", "DFT's"], [523.1, 793.8, 8, "100% O 1s", "DFT's"]], "BEB_cross_section_Å²": {"12 eV": 0.226, "15 eV": 1.41, "20 eV": 4.65, "30 eV": 10.1, "50 eV": 15.6, "70 eV": 17.6, "100 eV": 18.2, "200 eV": 16.0, "500 eV": 10.3, "1000 eV": 6.54}, "its_peak": {"eV": 98, "Å²": 18.2}, "BEB_rate_coefficient_for_Maxwellian_electrons_m³_per_s": {"kT = 2 eV": 2.1e-16, "kT = 3 eV": 2.1e-15, "kT = 5 eV": 1.6e-14, "kT = 10 eV": 1e-13}, "agreement": "Its first level, at 10.43 eV, is 3% above ωB97M-V's vertical ionisation energy without its spin–orbit shift. Its peak is 17% above that on Hartree–Fock's levels, and its rate at kT = 3 eV is 63% above theirs."}, "in_ωB97M-V": {"dipole_moment_D": 0.12, "mean_polarisability_Å³": 12.4}, "atoms_in_ωB97X-D3(BJ)_Å": "Ni 0.000 0.000 0.000; O -0.399 -1.052 1.691; C -1.579 -1.210 1.251; C -2.630 -1.911 2.059; O -1.855 -0.722 0.102; H -3.333 -2.434 1.398; H -2.167 -2.604 2.774; H -3.191 -1.149 2.623; O 1.835 0.496 -0.598; C 1.612 1.697 -0.220; C 2.687 2.739 -0.306; O 0.465 1.961 0.254; H 3.336 2.631 0.577; H 3.301 2.576 -1.202; H 2.250 3.745 -0.302", "notes_on_the_results": {"doubts": ["The methods disagree on the spin of Ni(OAc)2: the singlet is lower in r²SCAN-D4, by up to 0.06 eV. The relaxed Ni(OAc)2 is taken as the triplet in every method.", "In B2GP-PLYP-D3(BJ), Ni(OAc)2⁺ at the neutral's structure slid away from the electronic state that it started in."]}, "run_times": ["ωB97X-D3(BJ) relaxations of a neutral species, with its vibrations, and its single points in four functionals and with spin–orbit coupling, and its ions at that structure, its Hartree–Fock orbitals and its dipole in small fields, in PySCF (15 atoms): 3,392 s on 8 vCPUs (AMD EPYC).", "ωB97X-D3(BJ) single points of a neutral and its cation, with the neutral's Hartree–Fock orbitals and G0W0 levels, in PySCF (15 atoms): 343 s on 8 vCPUs (AMD EPYC)."]}